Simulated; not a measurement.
{"formula": "AcBS3", "space_group": "Pna2_1", "property": "relaxed structure and formation energy", "method": {"name": "r²SCAN", "program": "dft", "known_error": "On compounds other than oxides and halides in our tests, it missed measured formation enthalpies by 0.06 eV per atom and volumes by 1.6% on average."}, "notes": ["A learned potential took the relaxation's first steps, and DFT finished it. No distortion of lower symmetry was looked for, except any that an order of spins or orbitals brings, so the crystal may be unstable against one.", "The values with spin–orbit coupling rest on a further run, with no atom moved. All the others leave it out.", "The hull is built from a list of measured and predicted phases of these elements, in the same method. Most of those were relaxed by a learned potential and then loosely by DFT, which in a few left the potential's cell as it was.", "A label such as S1 counts that element's sites, in the structure's order.", "The formation energy is relative to fcc Ac, α-rhombohedral B and orthorhombic S₈.", "Our list of phases has no other structure of this formula, so none was compared.", "Actinium has no stable isotope, so this crystal is radioactive.", "The gap in r²SCAN is typically 20 to 30% too narrow, by our tests."], "values": {"formation_energy_eV_per_atom": -1.6, "energy_above_hull_meV_per_atom": 0, "cohesive_energy_eV_per_atom": 5.32, "band_gap_eV": 3.14, "gap_is_direct": false, "least_direct_gap_eV": 3.16, "density_g_per_cm3": 4.84, "volume_Å3_per_atom": 22.94, "magnetic_order": "none", "formation_energy_with_spin_orbit_eV_per_atom": -1.596, "band_gap_with_spin_orbit_eV": 3.12, "least_direct_gap_with_spin_orbit_eV": 3.14, "dimensions_of_bonding": 3, "is_polar": true, "nearest_neighbours_Å": {"B–S": 1.81, "Ac–S": 3.02}, "neighbours": {"Ac": "9 S at 3.02 to 3.32 Å", "B": "3 S (1 at 1.81 and 2 at 1.83 Å)", "S1": "1 B at 1.81 Å and 3 Ac (1 at 3.14, 1 at 3.28 and 1 at 3.32 Å)", "S2": "1 B at 1.83 Å and 3 Ac (1 at 3.06, 1 at 3.07 and 1 at 3.11 Å)", "S3": "1 B at 1.83 Å and 3 Ac (1 at 3.02, 1 at 3.11 and 1 at 3.20 Å)"}, "shortest_distances_of_other_pairs_Å": {"Ac–B": 3.4}, "lowest_mixture_of_other_formulas": [{"formula": "AcB3S6", "space_group": "R3", "share_of_atoms": 0.667, "formation_energy_eV_per_atom": -1.055, "structure_is_from": "our own calculations"}, {"formula": "Ac2S3", "space_group": "Pnma", "share_of_atoms": 0.333, "formation_energy_eV_per_atom": -2.536, "structure_is_by_analogy": true}], "energy_above_that_mixture_meV_per_atom": -51}, "structure": {"cell": {"a": 7.966, "b": 6.203, "c": 9.286}, "sites": [["Ac", "4a", 0.1115, 0.0692, 0], ["B", "4a", 0.149, 0.5878, 0.1726], ["S", "4a", 0.0103, 0.5812, 0.0186], ["S", "4a", 0.1718, 0.8249, 0.2876], ["S", "4a", 0.2064, 0.864, 0.7056]], "relaxed_in": "r²SCAN", "before_relaxation": {"source": "a guess, made by putting other elements into another crystal's structure, and relaxing or resizing it with learned potentials", "space_group": "Pna2_1", "cell": {"a": 7.895, "b": 6.326, "c": 9.364}, "sites": [["Ac", "4a", 0.1045, 0.0729, 0], ["B", "4a", 0.1495, 0.5827, 0.1726], ["S", "4a", 0.0146, 0.5797, 0.0164], ["S", "4a", 0.174, 0.8194, 0.283], ["S", "4a", 0.214, 0.8575, 0.7132]]}}, "notes_on_the_results": {"notes": ["Through its 9 S, Ac shares faces with 2 Ac, edges with 2 Ac and 3 B, and corners with 8 Ac and 3 B. Through its 3 S, B shares edges with 3 Ac, and corners with 3 Ac.", "No moments survive from a start with parallel spins.", "The band gap is indirect, from the zone-boundary point k = (0, 0.5, 0.5) to a point near k = (0.33, 0.2, 0). The least direct gap lies at the zone-boundary point k = (0, 0.5, 0.5). Here k is in the reciprocal axes of the conventional cell."]}, "run_times": {"relaxation_and_ground_state": ["The learned potential PET-MAD, first guess at the structure, which DFT may not use (20 atoms): 9 s on 4 vCPUs (Intel Xeon).", "r²SCAN single point, 3 runs (20 atoms): from 9 s (16 k-points) to 65 s (24 k-points, spin-polarised) on 4 vCPUs (AMD EPYC), summing to 1.7 min.", "r²SCAN relaxation (20 atoms, 24 k-points, 10 steps): 90 s on 16 vCPUs (Intel Xeon).", "r²SCAN single point with band energies, 2 runs (20 atoms, 24 k-points): 27 s (bands at 28 k-points) and 60 s (bands at 58 k-points) on 16 vCPUs (Intel Xeon).", "r²SCAN+SOC single point with band energies (20 atoms, 16 k-points, bands at 12 k-points): 65 s on 16 vCPUs (AMD EPYC).", "Together these used 72 vCPU-minutes."]}}